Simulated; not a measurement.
{"title": "an adsorbed RuO₃ taking Cl from the terrace, and leaving as RuO₃Cl, on Ru(10-10) with 4 Cl on the cell's terrace", "sort": "a metal adatom's uptake of a ligand, and its desorption", "process": "chemical etching, by neutral molecules or atoms in a vacuum, with no ions, light or solvent", "equation": "*RuO₃ + *Cl → RuO₃Cl(g)", "notation": "A star marks an atom or group that is bound to the metal, and (g) one molecule in the gas. The adatom is written with every ligand that touches it, whether or not that also touches the terrace.", "surface": "Ru(10-10), with one Ru adatom as *RuO₃, and 4 further Cl on the terrace in each cell (4.4 per nm²). A learned potential relaxed 240 arrangements, and DFT 3 of the lowest that have just those ligands on the adatom, a further Cl near it and a whole terrace. The lowest that kept those ligands and the terrace in DFT began the search for paths. But the energies count from a form that r²SCAN+rVV10 puts about 0.07 eV lower. It came from a later check, which compared the minima that DFT had already met with any new ones that a learned potential proposed and DFT relaxed, with the further Cl at any distance. Another may be lower still.", "series": [{"series": "A metal's adatom takes a ligand from the terrace and desorbs (the element that it takes: Cl; the atoms of that element that it already has: 0; its other ligands, which are O atoms: 3; the atoms of that element on the cell's terrace: 4)", "what_changes": "the metal and its face", "here": "Ru on Ru(10-10)"}, {"series": "A metal's adatom takes a ligand from the terrace and desorbs (the metal and its face: Ru on Ru(10-10); the atoms of that element that it already has: 0; its other ligands, which are O atoms: 3; the atoms of that element on the cell's terrace: 4)", "what_changes": "the element that it takes", "here": "Cl"}, {"series": "A metal's adatom takes a ligand from the terrace and desorbs (the metal and its face: Ru on Ru(10-10); the element that it takes: Cl; the atoms of that element that it already has: 0; the atoms of that element on the cell's terrace: 4)", "what_changes": "its other ligands, which are O atoms", "here": 3}, {"series": "A metal's adatom takes a ligand from the terrace and desorbs (the metal and its face: Ru on Ru(10-10); the element that it takes: Cl; the atoms of that element that it already has: 0; its other ligands, which are O atoms: 3)", "what_changes": "the atoms of that element on the cell's terrace", "here": 4}], "method": {"slab": "The slab was cut from the bulk crystal, with 8 atomic layers. The lowest 4 are held at the bulk's places. For this record DFT relaxed all but the 32 held atoms of the slab's 72 (Ru₆₅O₃Cl₄), in a periodic cell of 10.79 by 10.07 Å at 122° (0.92 nm²) that is 22.5 Å high.", "dft": "Plane-wave PAW DFT, with a cutoff of 540 eV (around which the plane waves fade out), a 3×3 mesh of k-points centred on Γ, Gaussian smearing of 0.2 eV and a dipole correction. Each gas is one molecule in a box, at the same cutoff. Structures were converged on r²SCAN+rVV10's own forces, to 0.03 eV/Å unless a doubt says otherwise, by our optimiser, in which a learned potential only chooses the next point. Each energy is then a single point with a search for lower electronic states, magnetic ones included. The values in rev-vdW-DF2 and RPBE are such single points on r²SCAN+rVV10's structures, and not those methods' own minima or saddles. RPBE has no dispersion term, so can put a state that dispersion binds, as it does a large adsorbed molecule, far too high.", "search": "Paths were searched with the potential PET-MAD (PET-MAD-S 1.6, learned from r²SCAN without spin), with D3(BJ) added. From 4 choices of reacting atoms it relaxed 388 poses with the bonds half made, tried to climb from 22 of them to saddles, and drove the bonds from 40 other starts, and found 57 paths, repeats included. The choices were of these sorts: with Cl pulled along the terrace; with Cl pulled off the terrace. 8 of the lowest paths were then tried in DFT. The record gives the lowest, preferring those without side reactions. Each saddle has a negative curvature in DFT, and was followed down on both sides. A lower path, or another reaction altogether, may exist. Beside those counts, a second search from 56 new starts, with another learned potential, offered DFT two further paths. Lastly, a learned potential tried 110 hops, turns and uptakes, in search of a lower route, with any minima that the terrace's symmetry or an exchange of like atoms relates taken as one. That gave none that DFT confirmed as clearly lower.", "zero_point_terms": "They are harmonic, from the vibrations of 14 atoms at and around the reacting bonds, with all the others held.", "warnings": "The optimiser's points go through the program's interface for dynamics, which can warn of a trajectory's energy whenever the search jumps to an unrelated structure. A real change of electronic state at a given structure shows against its single point, and is then listed as a doubt."}, "known_errors": ["This sort of step hasn't been checked against measurements. In a related check of 14 measured bonds of H, O, Cl and I atoms to metals, r²SCAN+rVV10 overbound by a mean 12% (28% in the four with a halogen), where RPBE erred by 5%.", "In 25 such steps whose site and path were searched again, from other seeds and harder, the barrier moved by a mean 0.09 eV (16%). It fell by 0.1 to 0.2 eV in four, and rose by 0.1 to 0.5 eV in six. ", "Energies are electronic ones, extrapolated to no smearing, with no zero-point, thermal or entropy terms and no spin–orbit coupling. They hold for this slab and coverage, and the slab's size wasn't varied for this case.", "The adatom stands for one that a step edge, an ion or earlier etching has supplied, and the cost of making it isn't included. Real metals often etch through a thicker reacted layer, or as dimers and trimers, which weren't calculated."], "doubts": ["The leaving molecule has an open shell, for which semilocal DFT without spin–orbit coupling is less sure. That bears only on the energies to the gas.", "Some of these results are doubtful; see the notes after them."], "reacting_bonds": {"mechanism_searched": "The adatom binds one more Cl, which may also stay bound to the terrace. The path ends at the adsorbed RuO₃Cl, if that has a minimum, and the desorption is then given only as an energy.", "bonds_to_form": ["Ru65–Cl69"], "bonds_free_to_break_or_stay": ["Ru57–Cl69", "Ru52–Cl69"]}, "outcome": "One saddle was found on the path. The step's largest rise is from the path's end to the products apart. At the path's end the new ligand is on 2 terrace atoms.", "values": [{"quantity": "barrier", "definition": "The energy of the saddle less that of the surface before the step.", "eV": {"r²SCAN+rVV10": 0.18, "rev-vdW-DF2": 0.18, "RPBE": 0.11}, "agreement": "The slab's 2 methods with dispersion span 0.00 eV, or 0% of r²SCAN+rVV10's value.", "zero_point_term_to_add_eV": {"r²SCAN+rVV10": -0.01}}, {"quantity": "reverse barrier", "definition": "The energy of the saddle less that of the path's end.", "eV": {"r²SCAN+rVV10": 0.35, "rev-vdW-DF2": 0.31, "RPBE": 0.26}, "agreement": "The slab's 2 methods with dispersion span 0.04 eV, or 11% of r²SCAN+rVV10's value.", "zero_point_term_to_add_eV": {"r²SCAN+rVV10": -0.01}}, {"quantity": "largest rise", "definition": "Each method's own largest rise from one state to a later one, between the reactants and the products, among the states that it calculated. In r²SCAN+rVV10 it's from the path's end to the products apart.", "eV": {"r²SCAN+rVV10": 7.41, "rev-vdW-DF2": 6.71, "RPBE": 4.11}, "agreement": "The slab's 2 methods with dispersion span 0.70 eV, or 9% of r²SCAN+rVV10's value.", "zero_point_term_to_add_eV": {"r²SCAN+rVV10": -0.02}}, {"quantity": "reaction energy", "definition": "The energy of the products apart less that of the surface before the step. It's negative where the step releases energy. The surface after is the lowest of 3 relaxed forms.", "eV": {"r²SCAN+rVV10": 7.25, "rev-vdW-DF2": 6.57, "RPBE": 3.96}, "agreement": "The slab's 2 methods with dispersion agree on the sign, and span 0.68 eV, or 9% of r²SCAN+rVV10's value. RPBE, without dispersion, has the same sign as r²SCAN+rVV10.", "zero_point_term_to_add_eV": {"r²SCAN+rVV10": -0.02}}, {"quantity": "reaction energy before anything leaves", "definition": "The energy of the path's end less that of the surface before the step. The path's end may not be the adsorbed product's lowest form.", "eV": {"r²SCAN+rVV10": -0.17, "rev-vdW-DF2": -0.14, "RPBE": -0.15}, "agreement": "The slab's 2 methods with dispersion agree on the sign, and span 0.03 eV, or 18% of r²SCAN+rVV10's value. RPBE, without dispersion, has the same sign as r²SCAN+rVV10.", "zero_point_term_to_add_eV": {"r²SCAN+rVV10": 0.0}}, {"quantity": "desorption energy of what leaves", "definition": "The energy of the products apart less that of the path's end. It includes the surface's relaxation afterwards, and no barrier to it was searched for. The path's end may not be the adsorbed product's lowest form.", "eV": {"r²SCAN+rVV10": 7.41, "rev-vdW-DF2": 6.71, "RPBE": 4.11}, "agreement": "The slab's 2 methods with dispersion agree on the sign, and span 0.70 eV, or 9% of r²SCAN+rVV10's value. RPBE, without dispersion, has the same sign as r²SCAN+rVV10.", "zero_point_term_to_add_eV": {"r²SCAN+rVV10": -0.02}}], "rate_constants": {"about": "log₁₀ of rates in s⁻¹ over one saddle at one site, by harmonic transition-state theory. Each takes its method's energies, and r²SCAN+rVV10's quantum vibrations of the atoms that the zero-point terms cover, with those under 50 cm⁻¹ raised to that. The spread is that of the methods with dispersion. It isn't the whole error, since tunnelling, other paths, anharmonic motion and the other atoms' entropy are left out. None is given where a barrier is too low for the theory, or from a molecule that the method binds by under 3kT. They haven't been checked against measurements, and aren't rates of growth or etching.", "tables": [{"of": "From the surface before the step over the saddle. The products lie above this saddle, so the whole step can be far slower.", "rates": [{"celsius": 25, "log10_per_second": {"r²SCAN+rVV10": 9.6, "rev-vdW-DF2": 9.7, "RPBE": 10.8}, "spread_in_decades": 0.1}, {"celsius": 250, "log10_per_second": {"r²SCAN+rVV10": 10.9, "rev-vdW-DF2": 11.0, "RPBE": 11.6}, "spread_in_decades": 0.1}, {"celsius": 600, "log10_per_second": {"r²SCAN+rVV10": 11.6, "rev-vdW-DF2": 11.6, "RPBE": 12.0}, "spread_in_decades": 0.0}]}, {"of": "Backwards from the path's end over the saddle.", "rates": [{"celsius": 25, "log10_per_second": {"r²SCAN+rVV10": 6.8, "rev-vdW-DF2": 7.3, "RPBE": 8.2}, "spread_in_decades": 0.5}, {"celsius": 250, "log10_per_second": {"r²SCAN+rVV10": 9.3, "rev-vdW-DF2": 9.6, "RPBE": 10.1}, "spread_in_decades": 0.3}, {"celsius": 600, "log10_per_second": {"r²SCAN+rVV10": 10.6, "rev-vdW-DF2": 10.8, "RPBE": 11.1}, "spread_in_decades": 0.2}]}]}, "notes": ["In the surface after the step the other adsorbed Cl atoms are in the lowest arrangement that was relaxed for this record, so the energies to the gas include their rearranging.", "A separate search found no form of the adsorbed product that lies more than 0.05 eV below the path's end in r²SCAN+rVV10.", "In rev-vdW-DF2 the atoms' moments differ much from r²SCAN+rVV10's in the surface before the step, the saddle, the path's end and the surface after the step.", "In RPBE the atoms' moments differ much from r²SCAN+rVV10's in the surface before the step, the saddle, the path's end and the surface after the step."], "states": {"about": "All of these are r²SCAN+rVV10's, unless a key names another method. An atom's number is its place in the cell, and a bonded neighbour is any atom within about 1.3 times the sum of the covalent radii, which at a saddle can be a mere contact. Energies count from the surface before the step, with any arriving gas far away. An imaginary wavenumber is from DFT's curvature along a direction that the optimiser's model gave, so its size is a lower limit. Atoms' moments are Hirshfeld's. Where a molecule has no bound empty level, its LUMO is a state of its box. A d band's centre is taken from 10 eV below the Fermi level to 5 eV above. The dipole is the whole cell's, and is positive where its positive end is on top.", "in_order": [{"state": "the surface before the step", "is": "a minimum", "energy_eV": 0.0, "lengths_Å": {"Ru65–Cl69": 3.95, "Ru57–Cl69": 2.41, "Ru52–Cl69": 2.47}, "bonded_neighbours_Å": {"Ru52": "Cl69 2.47, 10 Ru at 2.62 to 2.74", "Ru57": "Cl69 2.41, Cl70 2.45, 8 Ru at 2.61 to 2.73", "Ru65": "O67 1.99, O68 2.04, O66 2.15, Ru62 2.47, Ru55 2.52, Ru63 2.55, Ru49 2.58", "Cl69": "Ru57 2.41, Ru52 2.47, Ru63 2.58"}, "bader_charges_e": {"Ru52": 0.12, "Ru57": 0.24, "Ru65": 0.82, "Cl69": -0.45}, "moments_muB": {"cell": 0.6, "Ru52": 0.0, "Ru57": -0.07, "Ru65": 0.47, "Cl69": 0.0}, "work_function_eV": 5.09, "d_band_centres_from_the_fermi_level_eV": {"Ru52": -2.07, "Ru57": -2.0, "Ru65": -1.65}, "cell's_moment_by_method_muB": {"r²SCAN+rVV10": 0.6, "rev-vdW-DF2": 0.0, "RPBE": 0.0}, "dipole_e_Å": -0.11}, {"state": "the path's start", "is": "a minimum", "energy_eV": 0.0, "lengths_Å": {"Ru65–Cl69": 3.95, "Ru57–Cl69": 2.41, "Ru52–Cl69": 2.47}}, {"state": "the saddle", "is": "a saddle", "energy_eV": 0.18, "lengths_Å": {"Ru65–Cl69": 3.03, "Ru57–Cl69": 2.43, "Ru52–Cl69": 3.38}, "angles_deg": {"Ru57–Cl69–Ru65": 89, "Ru52–Cl69–Ru65": 106}, "imaginary_wavenumber_per_cm": 85, "bonded_neighbours_Å": {"Ru52": "10 Ru at 2.59 to 2.74", "Ru57": "Cl69 2.43, Cl70 2.65, 8 Ru at 2.60 to 2.73", "Ru65": "O67 2.01, O68 2.05, O66 2.08, Ru62 2.48, Ru55 2.53, Ru63 2.59, Ru49 2.61", "Cl69": "Ru63 2.43, Ru57 2.43"}, "bader_charges_e": {"Ru52": 0.04, "Ru57": 0.23, "Ru65": 0.89, "Cl69": -0.47}, "moments_muB": {"cell": 0.11, "Ru52": -0.03, "Ru57": -0.32, "Ru65": 0.53, "Cl69": 0.01}, "work_function_eV": 5.21, "dipole_e_Å": -0.17}, {"state": "the path's end", "is": "a minimum", "energy_eV": -0.17, "lengths_Å": {"Ru65–Cl69": 2.43, "Ru57–Cl69": 2.42, "Ru52–Cl69": 4.06}, "bonded_neighbours_Å": {"Ru52": "10 Ru at 2.58 to 2.72", "Ru57": "Cl69 2.42, 8 Ru at 2.58 to 2.73", "Ru65": "O66 2.03, O67 2.04, O68 2.06, Cl69 2.43, Ru62 2.51, Ru55 2.59, Ru63 2.60, Ru49 2.62", "Cl69": "Ru57 2.42, Ru65 2.43, Ru63 2.82"}, "bader_charges_e": {"Ru52": 0.01, "Ru57": 0.13, "Ru65": 0.95, "Cl69": -0.48}, "moments_muB": {"cell": -0.23, "Ru52": -0.04, "Ru57": -0.22, "Ru65": 0.02, "Cl69": -0.01}, "work_function_eV": 5.19, "dipole_e_Å": -0.16, "other_bonds_since_the_reactants": "Ru53–Cl70 and Ru58–Cl70 formed, and Ru57–Cl70 parted"}, {"state": "the surface after the step", "is": "a minimum", "bonded_neighbours_Å": {"Ru52": "10 Ru at 2.61 to 2.70", "Ru57": "Cl71 2.39, 8 Ru at 2.62 to 2.75"}, "bader_charges_e": {"Ru52": 0.0, "Ru57": 0.14}, "moments_muB": {"cell": 0.0, "Ru52": -0.01, "Ru57": -0.54}, "work_function_eV": 5.38, "cell's_moment_by_method_muB": {"r²SCAN+rVV10": 0.0, "rev-vdW-DF2": 0.0, "RPBE": 0.0}, "dipole_e_Å": -0.25}, {"state": "the leaving gas", "is": "a molecule of RuO₃Cl", "lengths_Å": {"Ru65–Cl69": 2.2}, "bonded_neighbours_Å": {"Ru65": "O66 1.68, O67 1.68, O68 1.71, Cl69 2.20", "Cl69": "Ru65 2.20"}, "bader_charges_e": {"Ru65": 2.12, "Cl69": -0.33}, "moments_muB": {"molecule": 1.0, "Ru65": 0.45, "O68": 0.43}, "homo_lumo_gap_eV": {"r²SCAN+rVV10": 0.74}}]}, "structures": {"about": "Positions in Å of the reacting groups and the atoms that hold them, with the vacuum along +z. The minima and saddles are r²SCAN+rVV10's. The slab is periodic in its plane, so two bonded atoms may be printed a cell apart.", "the path's start": "Ru49 4.01 5.32 12.97; Ru52 4.08 9.57 13.02; Ru55 1.37 5.31 12.92; Ru57 5.39 7.44 13.78; Ru60 -0.01 3.26 13.81; Ru61 0.01 7.33 13.86; Ru62 2.70 3.15 13.78; Ru63 2.71 7.41 13.81; Ru64 5.32 3.24 13.81; Ru65 2.59 5.23 15.12; O66 1.26 3.55 15.23; O67 1.43 6.83 15.27; O68 3.93 3.70 15.28; Cl69 4.21 8.82 15.37", "the saddle": "Ru49 4.02 5.32 12.98; Ru52 4.08 9.59 12.97; Ru55 1.38 5.31 12.92; Ru57 5.38 7.49 13.78; Ru60 0.00 3.25 13.80; Ru61 -0.01 7.32 13.83; Ru62 2.70 3.15 13.78; Ru63 2.72 7.44 13.82; Ru64 5.32 3.24 13.82; Ru65 2.57 5.22 15.15; O66 1.26 3.62 15.23; O67 1.34 6.81 15.23; O68 3.92 3.68 15.29; Cl69 4.07 7.77 15.82", "the path's end": "Ru49 4.03 5.33 12.95; Ru52 4.06 9.59 12.99; Ru55 1.38 5.31 12.93; Ru57 5.36 7.48 13.73; Ru60 0.04 3.23 13.78; Ru61 0.02 7.37 13.82; Ru62 2.69 3.17 13.79; Ru63 2.71 7.45 13.77; Ru64 5.33 3.23 13.82; Ru65 2.66 5.26 15.18; O66 1.28 3.77 15.23; O67 1.44 6.90 15.23; O68 3.93 3.65 15.28; Cl69 4.47 6.75 15.86"}, "notes_on_the_results": {"doubts": ["Another form of this site rearranged as DFT relaxed it, and ended 0.76 eV below the one from which the first paths were sought.", "In r²SCAN+rVV10 this slab is slightly lower with weak magnetic moments, which are probably an artefact of the functional.", "The program warned of the electronic state or energy of the surface before the step (unconfirmed state).", "The program warned of the electronic state or energy of the path's start (unconfirmed state).", "The program warned of the electronic state or energy of the saddle (unconfirmed state).", "The program warned of the electronic state or energy of the surface after the step (unconfirmed state)."]}, "run_times": ["search for an adatom's site with the learned potential PET-MAD and D3(BJ), 2 runs (72 atoms): 517 to 798 s each on 16 vCPUs (AMD EPYC).", "r²SCAN+rVV10 relaxation, with the learned potential PET-MAD choosing the steps, 14 runs (67 to 72 atoms): 172 to 3,093 s each on 16 vCPUs (AMD EPYC, AMD EPYC 9755, Intel Xeon, Intel Xeon 6975P-C).", "r²SCAN+rVV10 single point, with a search for lower electronic states, 17 runs (67 to 72 atoms): 1,873 to 9,850 s each on 16 vCPUs (AMD EPYC, AMD EPYC 9755, Intel Xeon, Intel Xeon 6975P-C, Intel Xeon Platinum 8488C).", "r²SCAN+rVV10 relaxations of a molecule in the DFT code, from several shapes and spins (5 atoms): 1,779 s on 8 vCPUs (Intel Xeon).", "starts for a second search with the learned potential PET-MAD and D3(BJ), 2 runs (72 atoms): 160 to 234 s each on 8 vCPUs (Intel Xeon).", "searches for saddles and their ends with a learned potential, and not DFT, 7 runs (72 atoms): 12 to 57 s each on one shared H100.", "single points on a second search's paths with the learned potential PET-MAD and D3(BJ), 2 runs (72 atoms): 91 to 96 s each on 4 vCPUs (Intel Xeon).", "search for the step's paths with the learned potential PET-MAD and D3(BJ), 2 runs (72 atoms): 620 to 1,229 s each on 16 vCPUs (AMD EPYC).", "r²SCAN+rVV10 search for saddles and their ends in the DFT code, with the learned potential PET-MAD choosing the steps (72 atoms): 19,567 s on 16 vCPUs (Intel Xeon).", "relaxations with the learned potential PET-MAD and D3(BJ) (67 atoms): 327 s on 8 vCPUs (Intel Xeon).", "r²SCAN+rVV10 relaxation of a molecule in the DFT code, with the learned potential PET-MAD choosing the steps, 2 runs (5 atoms): 66 to 303 s each on 8 vCPUs (AMD EPYC, AMD EPYC 9755).", "r²SCAN+rVV10 single point of a molecule in the DFT code, with a search for lower electronic states, 2 runs (5 atoms): 41 to 58 s each on 8 vCPUs (AMD EPYC, AMD EPYC 9755).", "rev-vdW-DF2 single point of a molecule in the DFT code, with a search for lower electronic states (5 atoms): 49 s on 8 vCPUs (AMD EPYC).", "RPBE single point of a molecule in the DFT code, with a search for lower electronic states (5 atoms): 30 s on 8 vCPUs (AMD EPYC).", "rev-vdW-DF2 single point, with a search for lower electronic states, 2 runs (72 atoms): 611 to 620 s each on 16 vCPUs (AMD EPYC 9755).", "RPBE single point, with a search for lower electronic states, 2 runs (72 atoms): 381 to 501 s each on 16 vCPUs (AMD EPYC 9755, Intel Xeon 6975P-C).", "rev-vdW-DF2 single points on 3 structures in the DFT code, with a search for lower electronic states (72 atoms): 1,208 s on 16 vCPUs (Intel Xeon 6975P-C).", "RPBE single points on 3 structures in the DFT code, with a search for lower electronic states (72 atoms): 1,909 s on 16 vCPUs (AMD EPYC 9755).", "r²SCAN+rVV10 force constants by finite differences in the DFT code, 4 runs (67 to 72 atoms): 7,156 to 12,324 s each on 16 vCPUs (AMD EPYC 9755, Intel Xeon 6975P-C, Intel Xeon Platinum 8375C).", "r²SCAN+rVV10 force constants by finite differences in the DFT code (5 atoms): 326 s on 8 vCPUs (AMD EPYC).", "relaxations with a learned potential, and not DFT (72 atoms): 1 s on one shared H100.", "r²SCAN+rVV10 rough relaxation of a proposed saddle across its mode in the DFT code, with the learned potential PET-MAD choosing the steps (72 atoms): 1,382 s on 16 vCPUs (AMD EPYC 9755)."]}